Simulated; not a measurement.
{"formula": "LaMn6Ge6", "space_group": "Immm", "property": "Bader charges", "method": {"name": "r²SCAN, with Bader's analysis of the density", "program": "our DFT code", "known_error": "In our tests on over 100 crystals, our DFT code's and VASP's mean charges of an element differed by 0.01 e in the median, and by about 0.3 e at most, in perchlorates, where our DFT code's match a calculation with all the electrons."}, "notes": ["Sites are numbered by element in the order of the structure's list, and are given only where an element's atoms differ by 0.05 e or more.", "A range is over the atoms of one site, which the magnetic order or its distortion makes unlike.", "A Bader charge is not an oxidation state: in a salt it's usually smaller, and in an alloy it also counts how the atoms share the space.", "Our own script averages the atoms' charges, and gives any maximum of the density on a bond between two like atoms of a non-metal or metalloid to those atoms.", "Electrons between the atoms, as in an electride, count as an atom's unless the density has a maximum there.", "The remaining notes are on the crystal's structure and ground state.", "r²SCAN can give a metal moments that are too large, or that the real one lacks, and can choose the wrong order.", "r²SCAN's large moments on Mn made several metals' volumes over 5% too large in our tests."], "caution": "The crystal's structure or ground state is in some doubt; see the notes after the results.", "values": {"mean_charges_e": {"La": 1.37, "Mn": 0.45, "Ge": -0.68}, "charges_of_unlike_sites_e": {"Ge1": -0.51, "Ge2": {"from": -0.74, "to": -0.67}, "Ge3": {"from": -0.85, "to": -0.79}}, "mean_basin_volumes_Å3": {"La": 20.0, "Mn": 12.8, "Ge": 19.9}}, "structure": {"cell": {"a": 5.553, "b": 8.181, "c": 9.518}, "sites": [["La", "2a", 0, 0, 0], ["Mn", "4h", 0, 0.24, 0.5], ["Mn", "8k", 0.25, 0.25, 0.25], ["Ge", "4g", 0, 0.3516, 0], ["Ge", "4i", 0, 0, 0.33], ["Ge", "4j", 0.5, 0, 0.1623]], "relaxed_in": "r²SCAN", "starting_structure": "a calculated one from the Alexandria database"}, "ground_state": {"method": "r²SCAN", "program": "our DFT code", "energy_above_hull_meV_per_atom": 102, "magnetic_order": "antiferromagnetic", "kind_of_order_is_decided_in_this_method": false}, "notes_on_the_results": {"notes": ["The remaining notes are on the crystal's structure and ground state.", "The magnetic order is undecided, since the lowest states are too close to rank with confidence.", "In its magnetic order, a distortion shifts atoms by up to 0.03 Å, which is averaged out in the structure that is given."]}, "run_times": {"this_property": ["Our DFT code, r²SCAN single point with Bader charges (26 atoms, 210 k-points, spin-polarised): 4.6 min on 16 vCPUs (Intel Xeon)."]}}